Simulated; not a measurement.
{"formula": "Zn2PdF8", "space_group": "C2/m", "property": "Bader charges", "method": {"name": "r²SCAN, with Bader's analysis of the density", "program": "our DFT code", "known_error": "In our tests on over 100 crystals, our DFT code's and VASP's mean charges of an element differed by 0.01 e in the median, and by about 0.3 e at most, in perchlorates, where our DFT code's match a calculation with all the electrons."}, "notes": ["Sites are numbered by element in the order of the structure's list, and are given only where an element's atoms differ by 0.05 e or more.", "A Bader charge is not an oxidation state: in a salt it's usually smaller, and in an alloy it also counts how the atoms share the space.", "Our own script averages the atoms' charges, and gives any maximum of the density on a bond between two like atoms of a non-metal or metalloid to those atoms.", "The remaining notes are on the crystal's structure and ground state.", "In our tests on compounds of Rh, Ir, Pd, Pt or Au with oxygen or a halogen, the gap in r²SCAN was typically 30 to 50% narrower than HSE06's, which may itself be too wide."], "values": {"mean_charges_e": {"Zn": 1.56, "Pd": 1.92, "F": -0.63}, "charges_of_unlike_sites_e": {"F1": -0.58, "F2": -0.75, "F3": -0.59}, "mean_basin_volumes_Å3": {"Zn": 8.6, "Pd": 10.5, "F": 12.8}}, "structure": {"cell": {"a": 9.19, "b": 6.773, "c": 4.188, "beta": 91.94}, "sites": [["Zn", "4i", 0.3791, 0, 0.2353], ["Pd", "2a", 0, 0, 0], ["F", "4i", 0.1687, 0, 0.2823], ["F", "4i", 0.4025, 0, 0.7369], ["F", "8j", 0.103, 0.2026, 0.7774]], "relaxed_in": "r²SCAN", "starting_structure": "a calculated one from the Alexandria database"}, "ground_state": {"method": "r²SCAN", "program": "our DFT code", "energy_above_hull_meV_per_atom": 58, "magnetic_order": "none"}, "run_times": {"this_property": ["Our DFT code, r²SCAN single point with Bader charges (11 atoms, 288 k-points): 19 s on 4 vCPUs (AMD EPYC)."]}}